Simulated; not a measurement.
{"formula": "Zr3NbPd2", "space_group": "P4/mmm", "property": "magnetic ground state among collinear orders", "method": {"name": "r²SCAN", "program": "dft", "known_error": "On metals with no moment on V to Ni or in an f shell in our tests, it told rightly whether a magnet has a net moment or is an antiferromagnet in 4 of 7, gave moments to 7 of 18 that have no magnetic order, and made weak magnets' moments several times too large. Its competing phases and elements may have used any of our builds. Put on one zero, their energies agreed within 0.13 meV per atom in nine of ten, but about one magnetic run in fifty ended in another state."}, "notes": ["The moments are spins alone, and a site's is that within a sphere whose radius is about 0.4 of its atom's shortest bond.", "A label such as Zr1 counts that element's sites, in the structure's order.", "The polarisation is averaged over about 0.1 eV."], "caution": "Some of these results are doubtful; see the notes after them.", "structure": {"cell": {"a": 3.262, "c": 10.81}, "sites": [["Zr", "1a", 0, 0, 0], ["Zr", "2g", 0, 0, 0.3283], ["Nb", "1d", 0.5, 0.5, 0.5], ["Pd", "2h", 0.5, 0.5, 0.1722]], "relaxed_in": "r²SCAN", "starting_structure": "a calculated one from the Alexandria database"}, "values": {"magnetic_order": "ferromagnetic", "kind_of_order_is_decided_in_this_method": false, "net_moment_μB_per_formula_unit": 0.44, "magnetisation_T": 0.045, "site_moments_μB": {"Zr1": 0.29}, "spin_polarisation_at_fermi_level_percent": 9, "list_of_orders": [{"order": "parallel spins", "energy_meV_per_magnetic_atom": 0}, {"order": "spins opposed in all of the Zr1–Zr1 pairs at 10.81 Å", "energy_meV_per_magnetic_atom": 1.7}, {"order": "no moments", "energy_meV_per_magnetic_atom": 21}]}, "ground_state": {"method": "r²SCAN", "program": "dft", "energy_above_hull_meV_per_atom": 83}, "notes_on_the_results": {"notes": ["By their coarse meshes of k-points, the list's energies can be several meV off.", "The magnetic order is undecided, since the lowest states are too close to rank with confidence. One of them has opposed spins and no net moment, and the values are for another. DFT often gives a metal weak moments that the real one lacks, so this one's may not be real.", "This is the lowest state found from eight collinear starts. The list's distances and energies, per magnetic atom, are from rougher runs with fewer k-points, on the structure relaxed from parallel spins. With the full k-points, and relaxed only where that promised a gain, the best other state lies 1.1 meV per magnetic atom higher. The atoms that count as magnetic here are 1/3 of the Zr."]}}